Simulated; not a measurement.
{"formula": "Cs4Pa3USe12", "space_group": "Im-3m", "property": "Bader charges", "method": {"name": "r²SCAN+rVV10, with Bader's analysis of the density", "program": "our DFT code", "known_error": "In our tests on over 100 crystals, our DFT code's and VASP's mean charges of an element differed by 0.01 e in the median, and by about 0.3 e at most, in perchlorates, where our DFT code's match a calculation with all the electrons."}, "notes": ["A Bader charge is not an oxidation state: in a salt it's usually smaller, and in an alloy it also counts how the atoms share the space.", "Our own script averages the atoms' charges, and gives any maximum of the density on a bond between two like atoms of a non-metal or metalloid to those atoms.", "The values leave out spin–orbit coupling.", "The remaining notes are on the crystal's structure and ground state.", "Few compounds of Pa have been made, so a missing competing phase is likelier than usual.", "A partly filled 5f shell has several states in r²SCAN, and a calculation can end in one that is up to 0.1 eV per atom above the lowest, with another gap and another ranking of the magnetic orders.", "The ground state's moments on uranium are the spins alone, without the orbital moments that spin–orbit coupling brings. The real moments on uranium, and their order, may be quite different, or they may vanish.", "r²SCAN puts the filled 5f levels of uranium too high and the empty ones too low, so the real gap may be much wider than r²SCAN's.", "With spin–orbit coupling a gap in r²SCAN+rVV10 is usually too narrow, so it needn't be nearer the real one than the gap without.", "r²SCAN+rVV10 can choose the wrong magnetic order, or give one to a crystal that really has none."], "caution": "The crystal's structure or ground state is in some doubt; see the notes after the results.", "structure": {"cell": {"a": 10.969}, "sites": [["Cs", "8c", 0.25, 0.25, 0.25], ["Pa", "6b", 0, 0.5, 0.5], ["U", "2a", 0, 0, 0], ["Se", "12d", 0.25, 0, 0.5], ["Se", "12e", 0.2492, 0, 0]], "relaxed_in": "r²SCAN+rVV10", "starting_structure": "a calculated one from the Alexandria database"}, "values": {"mean_charges_e": {"Cs": 0.81, "Pa": 2.17, "U": 2.01, "Se": -0.98}, "mean_basin_volumes_Å3": {"Cs": 37.1, "Pa": 19.9, "U": 19.7, "Se": 36.0}}, "ground_state": {"method": "r²SCAN+rVV10", "program": "our DFT code", "energy_above_hull_meV_per_atom": 1, "magnetic_order": "antiferromagnetic"}, "notes_on_the_results": {"notes": ["The remaining notes are on the crystal's structure and ground state.", "The ground state's band edges weren't searched for again with spin–orbit coupling, so its gap with that may be too wide."]}, "run_times": {"this_property": ["Our DFT code, r²SCAN+rVV10 single point with Bader charges (40 atoms, 32 k-points, spin-polarised): 1.7 min on 16 vCPUs (AMD EPYC)."]}}